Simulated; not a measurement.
{"formula": "LaPdAu11", "space_group": "C2/m", "property": "Raman spectrum", "method": {"name": "harmonic modes at Γ, from force constants by perturbation theory in r²SCAN", "program": "The DFT code, with our own scripts for the modes and their symmetries", "known_error": "In our tests on 8 metals, half of 23 measured Raman lines were met within 2.1%, but three were 13 to 15% off."}, "notes": ["The lines' areas aren't calculated.", "The k-points can move a metal's low modes far: in our tests a denser mesh raised one by half in one metal, and made a large imaginary one real in another.", "Wavevectors q are in the reciprocal axes of the conventional cell.", "The values leave out spin–orbit coupling."], "caution": "Some of these results are doubtful; see the notes after them.", "structure": {"cell": {"a": 5.597, "b": 13.542, "c": 7.082, "beta": 112.24}, "sites": [["La", "2a", 0, 0, 0], ["Pd", "2c", 0, 0, 0.5], ["Au", "2d", 0, 0.5, 0.5], ["Au", "4e", 0.25, 0.25, 0], ["Au", "8j", 0.1089, 0.3932, 0.2158], ["Au", "8j", 0.1611, 0.1708, 0.3521]], "relaxed_in": "r²SCAN", "starting_structure": "a calculated one from the Alexandria database"}, "values": {"lines_allowed_by_symmetry": 12, "strongest_line_cm-1": null, "strongest_line_percent_of_area": null, "strongest_line_efficiency_1e-9_per_cm_per_sr": null, "total_efficiency_1e-9_per_cm_per_sr": null, "lines": [{"frequency_cm-1": 43, "symmetry": "Ag", "kinetic_energy_and_motion": "Au 100%"}, {"frequency_cm-1": 74, "symmetry": "Ag", "kinetic_energy_and_motion": "Au 100%"}, {"frequency_cm-1": 84, "symmetry": "Ag", "kinetic_energy_and_motion": "Au 100%"}, {"frequency_cm-1": 88, "symmetry": "Ag", "kinetic_energy_and_motion": "Au 100%"}, {"frequency_cm-1": 89, "symmetry": "Bg", "kinetic_energy_and_motion": "Au 100%"}, {"frequency_cm-1": 92, "symmetry": "Ag", "kinetic_energy_and_motion": "Au 100%"}, {"frequency_cm-1": 118, "symmetry": "Bg", "kinetic_energy_and_motion": "Au 100%"}, {"frequency_cm-1": 154, "symmetry": "Ag", "kinetic_energy_and_motion": "Au 100%"}], "other_lines_cm-1": [33, 41, 76, 81], "optical_modes_by_where_symmetry_allows_them": {"Raman": "6Ag + 6Bg", "infrared": "11Au + 13Bu"}}, "ground_state": {"method": "r²SCAN", "program": "dft", "energy_above_hull_meV_per_atom": 12, "magnetic_order": "none"}, "notes_on_the_results": {"notes": ["Of the 12 lines, 8 are described in full.", "In r²SCAN the crystal has no gap, so any laser would be in resonance.", "Its harmonic spectrum, by frozen waves, has a mode of 9i cm⁻¹ at q = (1, 0, 1/2), so the crystal may distort at 0 K, and all of this is for the undistorted structure."]}, "run_times": {"this_property": ["r²SCAN DFPT Γ-point phonons with their ground state (13 atoms, 420 k-points): 78 min on 16 vCPUs (AMD EPYC)."]}}